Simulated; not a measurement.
{"formula": "TlCoF3", "space_group": "Pm-3m", "property": "Bader charges", "method": {"name": "r²SCAN+U (U = 2.3 eV on Co), with Bader's analysis of the density", "program": "our DFT code", "known_error": "In our tests on over 100 crystals, our DFT code's and VASP's mean charges of an element differed by 0.01 e in the median, and by about 0.3 e at most, in perchlorates, where our DFT code's match a calculation with all the electrons."}, "notes": ["A Bader charge is not an oxidation state: in a salt it's usually smaller, and in an alloy it also counts how the atoms share the space.", "Our own script averages the atoms' charges, and gives any maximum of the density on a bond between two like atoms of a non-metal or metalloid to those atoms.", "The values leave out spin–orbit coupling.", "The remaining notes are on the crystal's structure and ground state.", "In our tests on five chlorides and bromides, the gap in r²SCAN with a U was up to 1.5 eV too narrow. We have tested no fluoride, whose gap may be several eV too narrow.", "r²SCAN+U can choose the wrong magnetic order, or give one to a crystal that really has none."], "structure": {"cell": {"a": 4.136}, "sites": [["Tl", "1a", 0, 0, 0], ["Co", "1b", 0.5, 0.5, 0.5], ["F", "3c", 0, 0.5, 0.5]], "relaxed_in": "r²SCAN+U (U = 2.3 eV on Co)", "starting_structure": "a calculated one from the Materials Cloud three-dimensional crystals database, as copied in the data set Massive Atomic Diversity"}, "values": {"mean_charges_e": {"Tl": 0.89, "Co": 1.55, "F": -0.81}, "mean_basin_volumes_Å3": {"Tl": 24.1, "Co": 9.1, "F": 12.5}}, "ground_state": {"method": "r²SCAN+U", "program": "our DFT code", "energy_above_hull_meV_per_atom": 0, "magnetic_order": "antiferromagnetic"}, "run_times": {"this_property": ["Our DFT code, r²SCAN+U single point with Bader charges (10 atoms, 7×7×7 k-mesh, spin-polarised): 38 s on 4 vCPUs (AMD EPYC)."]}}